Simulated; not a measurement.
{"formula": "Y3Co4Si4", "space_group": "I-43m", "property": "magnetic ground state among collinear orders", "method": {"name": "r²SCAN", "program": "dft", "known_error": "On metals of V to Ni other than oxides and halides in our tests, it told rightly whether a magnet has a net moment or is an antiferromagnet in 82 of 96, made strong magnets' net moments 14% too large on average, and gave moments to 13 of 22 that have no magnetic order. Its competing phases and elements may have used any of our builds. Put on one zero, their energies agreed within 0.13 meV per atom in nine of ten, but about one magnetic run in fifty ended in another state."}, "notes": ["The moments are spins alone, and a site's is that within a sphere whose radius is about 0.4 of its atom's shortest bond.", "r²SCAN puts the magnetic metals Cr, Fe and Co too low in energy beside many of their compounds, so one that has been made can seem unstable, most of all where that element is among its competing phases.", "Plain r²SCAN's moments in the antiferromagnetic metals that we tested were about right where the measured ones are large, but 1 to 2 μB too high where those are about 2 μB or less. Plain r²SCAN also gives moments, small or large, to many metals that have no magnetic order."], "caution": "Some of these results are doubtful; see the notes after them.", "values": {"magnetic_order": "antiferromagnetic", "kind_of_order_is_decided_in_this_method": true, "net_moment_μB_per_formula_unit": 0.0, "site_moments_μB": {"Co": [0.89, -0.89]}, "list_of_orders": [{"order": "the ground state's order (spins opposed in none of the Co–Co pairs at 2.62 Å and all at 4.25 Å)", "energy_meV_per_magnetic_atom": -52}, {"order": "spins opposed in none of the Co–Co pairs at 2.62 Å and half at 4.25 Å", "energy_meV_per_magnetic_atom": -38}, {"order": "parallel spins (0.4 μB on Co)", "energy_meV_per_magnetic_atom": 0}, {"order": "spins opposed in all of the Co–Co pairs at 2.62 Å and all at 4.25 Å (0.7 μB on only half of the Co)", "energy_meV_per_magnetic_atom": 11.9}]}, "structure": {"cell": {"a": 7.085}, "sites": [["Y", "6b", 0, 0.5, 0.5], ["Co", "8c", 0.1319, 0.1319, 0.1319], ["Si", "8c", 0.3124, 0.3124, 0.3124]], "relaxed_in": "r²SCAN", "starting_structure": "a calculated one from the Alexandria database"}, "ground_state": {"method": "r²SCAN", "program": "dft", "energy_above_hull_meV_per_atom": 51}, "notes_on_the_results": {"notes": ["By their coarse meshes of k-points, the list's energies can be several meV off.", "Spins are parallel out to 2.64 Å, and opposed in all of the Co–Co pairs at 4.26 Å and in none at 5.54 Å. The spins form (100) layers 1.7 to 1.9 Å apart, two up and two down.", "This is the lowest state found from eight collinear starts. The list's distances and energies, per Co, are from rougher runs with fewer k-points, on the structure relaxed from parallel spins. With the two compared states relaxed and with the full k-points, this state lies 50 meV per Co below parallel spins. The list leaves out further states, from +12.3 up."]}}